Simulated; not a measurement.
{"property": "capture of carriers at a defect's level", "host": "monoclinic HfO₂", "formula": "HfO2", "space_group": "P2_1/c", "defect": "Mg on a site of Hf next to Ta on a site of Hf", "symbol": "Mg_Hf–Ta_Hf", "level": "(0/-1)", "series": ["Capture at the levels of Mg_Hf–Ta_Hf in monoclinic HfO₂", "Capture at the (0/-1) level of Mg_Hf in monoclinic HfO₂, alone and with a neighbouring defect", "Capture at the (0/-1) level of Ta_Hf in monoclinic HfO₂, alone and with a neighbouring defect"], "method": "Every value is calculated by DFT, and not measured, in our plane-wave PAW DFT code. Each is under its method's name: the screened hybrid HSE06; DD-r²SCAN, which is r²SCAN with a share of 1/ε∞ = 0.22 of unscreened exact exchange; the middle-range hybrid HISS; or plain r²SCAN, whose gap is too narrow. The cell has 144 sites, on r²SCAN's lattice, with one mean-value k-point and smooth cutoffs centred on 510 eV (HSE06 and HISS) and 540 eV (DD-r²SCAN and r²SCAN). Each charge's start came from a search of many sites, shapes and spins in r²SCAN and HSE06, on an earlier build. HSE06 relaxed those starts. To find two states that a downhill path joins, one charge's structure is then given the other charge and relaxed. Each method relaxed both states at those spins, and followed each along the line through the minima, with closed shells kept unpolarised. Lower electronic states were searched for at both minima's structures, and not at the other points. The points take a looser SCF tolerance than the default, which moved a test's energy by under 0.2 meV. Where the carrier leaves its orbital on the defect, the difference of the two curves is extended as a straight line. Levels have Kumagai and Oba's correction (Phys. Rev. B 89, 195205), and count from that method's own band edges. The ions beyond the cell are added, as a second vibration that a point charge displaces, to the relaxation energies, Huang–Rhys factors, light, barriers and cross-sections. Cross-sections follow Alkauskas, Yan and Van de Walle (Phys. Rev. B 90, 075202), on each method's anharmonic curves. All take HSE06's electron–phonon coupling with the bands within 26 meV of the edge, uncorrected for the cell's charge, and a point charge's Sommerfeld factor at HSE06's harmonic mean mass. That analysis is by our own code. There is no spin–orbit coupling, dispersion term, vibrational entropy or narrowing of the gap by vibrations.", "lab_check": {"result": "This kind missed most of the marks that were set before it was compared with measurements. Only its levels passed. The figures are HSE06's, mostly for Si, Ge and GaN, and no gate oxide or silicon nitride was checked.", "levels": "Passed in HSE06 and DD-r²SCAN, and missed in the other two. 55 of 57 were found, and missed by 0.13 eV on average (10% of the gap), and by up to 0.67. DD-r²SCAN's missed by 0.13, HISS's by 0.18 and r²SCAN's by 0.28. Differences within a host missed by 0.14 eV, which is 90% of their mean size, though those over 0.2 eV had the right sign in 93% of pairs. The only three in oxides (Ga₂O₃ and ZnO) were all about 0.4 eV too shallow (34 to 71% of their depth). HSE06's gaps of GaN and AlN are 8% too narrow, and the other hybrids' 5 to 16% too wide. Oxides' gaps may be further off.", "relaxation_energies": "Missed. 20 were too large by 0.17 eV on average (53% of the measured mean), as an offset and not a factor, and the other hybrids' were larger still. In GaN about 0.07 eV of that comes from how the measured ones are defined. Changes within a host were good to 28%, and those over 0.1 eV had the right sign in 96% of pairs. Ten phonon energies were 37% too low, largely as they leave out the ions beyond the cell.", "light": "Missed. All 16 energies were too low, by 0.45 eV on average (17%; DD-r²SCAN's missed by 12% and HISS's by 11%) and by up to 1.3 in ZnO, though changes over 0.2 eV within a host all had the right sign. Ten widths in GaN were within 11% on average, but their order was unreliable.", "cross_sections": "Missed badly. 30 of 44 got a value. The 16 that release under three times their relaxation energy were off by a median factor of 10, and by up to 10⁵. The other 14 were off by a median factor of about 6,000, and by up to 10¹⁰ or more, nearly all too low, as were all 7 at attractive centres.", "barriers": "Missed. The cross-sections' own had a value for only 11, which missed by 0.02 eV on average, or as much as their size. Of the 16 classical barriers on the curves, 8 were under 0.1 eV, and the rest were 0.12 to 2.3 eV. So a high barrier or a small cross-section here doesn't show that the real capture is slow."}, "known_error": "A random sample, of 69 levels of 25 defects, was repeated in HSE06 in a cell about twice as large, at one k-point. In gaps over 2 eV the levels moved by 0.3% of the gap on average, the relaxation energies by 1.5% of their mean and the barriers by 5% of theirs. In narrower gaps those were 1.3%, 7% and 27%, the last mostly in a few cases. Cross-sections typically moved under twofold, but at worst by over 10⁵ (in Ge). By the later, fuller set of those repeats, about one in nine distances between the minima, and one in seven Huang–Rhys factors, moved by 10% or more. Searching 26 crossings in all coordinates changed their barriers by about 20% of their mean, and lowered 5 by over 0.1 eV. In a small cell, VASP's HSE06 repeated 172 sums of the two relaxation energies to 0.3% of their mean in the wider gaps, and to 0.5% in the narrower. In one more it ended in another electronic state, and was 55% higher. A barrier that rests on an extended curve is rough. Searching 61 defects again, with three times the random moves, found a lower state at 7 of their 183 stable charges (4%).", "definitions": "Q is the mass-weighted distance along the straight line from the higher charge's minimum (x = 0) to the lower's (x = 1). A charge's relaxation energy is its energy at the other's structure above its own minimum. Its phonon energy is from the cell's curvature along Q about that minimum, and its Huang–Rhys factor counts the phonons in its relaxation. A barrier on the curves is the least classical energy at which the two states meet, with the carrier at its band's edge. Tunnelling or a crossing off the line can make a real activation energy far lower, and a repulsive centre's field adds to it. Marcus's is (released − λ)²/4λ, for the mean relaxation energy λ, where the two are within twofold. A capture is inverted if it releases more than the final charge's relaxation energy. Light's energies are vertical ones, between the level and that band's edge. They're given where they lie in the gap and both charges keep the carrier on the defect, and don't show that it glows. A width is at half height, for a Gaussian. It takes one vibration along the line for all those in the cell, and so is narrower than they would give wherever soft and stiff ones both take part. A cross-section is for direct capture by many phonons alone, into one final structure, and is the coefficient over √(3kT/m), with the density-of-states mass. It leaves out capture through excited or hydrogen-like states, other vibrations, Auger capture and light, so a real one can be far larger. The carrier is taken to be in its band, though many oxides trap holes by themselves. A host's atom between the sites, with an empty site beside it, has sometimes just swung aside by about 1 Å, with its bonds whole. A small v is a vacancy.", "notes_with_values_in_HSE06_unless_they_name_another_method": ["In this host HSE06 traps a hole with no defect, about 0.11 eV from its band's edge. So a defect binds one only by as much as its level is deeper than that.", "Some of these results are doubtful; see the notes after them."], "band_gap_eV": {"HSE06": 5.72, "DD-r²SCAN": 6.58, "HISS": 6.58, "r²SCAN": 4.59}, "level_above_valence_band_eV": {"HSE06": 0.87, "DD-r²SCAN": 1.39, "HISS": 1.46, "r²SCAN": 0.2}, "distance_between_the_minima_u½Å": {"HSE06": 3.15, "DD-r²SCAN": 3.23, "HISS": 3.27, "r²SCAN": 2.56}, "longest_move_of_an_atom_Å": {"HSE06": 0.17, "DD-r²SCAN": 0.17, "HISS": 0.18, "r²SCAN": 0.14}, "part_of_each_relaxation_energy_from_ions_beyond_the_cell_eV": 0.28, "states": [{"charge": 0, "net_spin_μB": 1, "structure_in_HSE06": "One Mg lies on a 7-fold site of Hf, with 7 O at 2.00 to 2.49 Å. Those two atoms are 3.40 Å apart.", "relaxation_is_a_rough_one_from_an_extended_curve_in": "HSE06, DD-r²SCAN and r²SCAN", "relaxation_energy_eV": {"HSE06": 1.11, "DD-r²SCAN": 1.34, "HISS": 1.48, "r²SCAN": 0.81}, "phonon_energy_meV": {"HSE06": 29, "DD-r²SCAN": 30, "HISS": 31, "r²SCAN": 22}, "Huang_Rhys_factor": {"HSE06": 32.0, "DD-r²SCAN": 39.0, "HISS": 42.0, "r²SCAN": 27.0}}, {"charge": -1, "net_spin_μB": 0, "structure_in_HSE06": "One Ta lies on a 7-fold site of Hf, with 7 O at 1.87 to 2.27 Å. One Mg lies on a 7-fold site of Hf, with 7 O at 2.01 to 2.43 Å. Those two atoms are 3.39 Å apart.", "relaxation_energy_eV": {"HSE06": 1.4, "DD-r²SCAN": 1.48, "HISS": 1.56, "r²SCAN": 1.05}, "phonon_energy_meV": {"HSE06": 33, "DD-r²SCAN": 33, "HISS": 34, "r²SCAN": 32}, "Huang_Rhys_factor": {"HSE06": 38.0, "DD-r²SCAN": 40.0, "HISS": 41.0, "r²SCAN": 27.0}}], "electron_capture": {"reaction": "Mg_Hf–Ta_Hf(0) + e⁻ → Mg_Hf–Ta_Hf(-1)", "centre": "neutral", "energy_released_eV": {"HSE06": 4.85, "DD-r²SCAN": 5.19, "HISS": 5.12, "r²SCAN": 4.38}, "barrier_on_the_curves_eV": {"DD-r²SCAN": "over 2.5"}, "Marcus's_barrier_eV": {"HSE06": "over 2.5", "DD-r²SCAN": "over 2.5", "HISS": 2.14, "r²SCAN": "over 2.5"}, "emitted_light_eV": {"HSE06": 3.44, "DD-r²SCAN": 3.71, "HISS": 3.56, "r²SCAN": 3.34}, "its_width_at_0_K_eV": {"HSE06": 0.56, "DD-r²SCAN": 0.57, "HISS": 0.58, "r²SCAN": 0.55}, "doubts_on_the_cross_section": "In HSE06 the capture releases over three times its relaxation energy, where one vibration gives far too little, and other routes usually take over. The coupling along the line is very weak, as it is where symmetry forbids it, so other vibrations, or a band just past the edge, may carry the capture.", "direct_multiphonon_cross_section_at_300_K_cm²": {"HSE06": "under 1e-24", "DD-r²SCAN": "under 1e-24", "HISS": "under 1e-24", "r²SCAN": "under 1e-24"}, "in_HSE06": {"coupling_eV_per_u½Å": 0.0031, "coupling_taken_at": "Mg_Hf–Ta_Hf(0)", "Sommerfeld_factor_at_300_K": 1.0}}, "hole_capture": {"reaction": "Mg_Hf–Ta_Hf(-1) + h⁺ → Mg_Hf–Ta_Hf(0)", "centre": "attractive", "energy_released_eV": {"HSE06": 0.87, "DD-r²SCAN": 1.39, "HISS": 1.46, "r²SCAN": 0.2}, "barrier_rests_on_an_extended_curve_in": "HSE06, DD-r²SCAN and r²SCAN", "barrier_on_the_curves_eV": {"HSE06": 0.02, "DD-r²SCAN": 0.0, "HISS": 0.0}, "Marcus's_barrier_eV": {"HSE06": 0.03, "DD-r²SCAN": 0.0, "HISS": 0.0, "r²SCAN": 0.14}, "absorbed_light_that_frees_the_carrier_eV": {"HSE06": 2.28, "DD-r²SCAN": 2.87, "HISS": 3.02, "r²SCAN": 1.25}, "doubts_on_the_cross_section": "A value over 1.4e-14 cm² passes what s-wave scattering allows at 300 K, so it only shows that the capture is very fast.", "direct_multiphonon_cross_section_at_300_K_cm²": {"HSE06": 9.5e-13, "DD-r²SCAN": 1.6e-12, "HISS": 1.6e-12, "r²SCAN": 1.2e-14}, "its_range_among_the_hybrids_in_decades": 0.2, "in_HSE06": {"coupling_eV_per_u½Å": 0.053, "coupling_taken_at": "Mg_Hf–Ta_Hf(0)", "Sommerfeld_factor_at_300_K": 15.0, "coefficient_at_300_K_cm³_per_s": 6.3e-06, "cross_section_cm²": {"150 K": 2e-12, "450 K": 6e-13}, "its_activation_energy_near_300_K_eV": -0.03}}, "agreement_between_methods": {"the_level_lies": {"in the gap's lower half": "HSE06, DD-r²SCAN, HISS and r²SCAN"}, "the_lower_barrier_on_the_curves_is": {"the hole's": "HSE06, DD-r²SCAN, HISS and r²SCAN"}, "the_electron's_capture_is": {"inverted": "HSE06, DD-r²SCAN, HISS and r²SCAN"}, "the_hole's_capture_is": {"not inverted": "HSE06, HISS and r²SCAN", "inverted": "DD-r²SCAN"}, "range_of_λ_among_the_hybrids_as_percent_of_its_mean": 19}, "atoms_in_HSE06": {"orbital_that_takes_the_carrier": "By Löwdin's projections at x = 0.5 and one k-point, which can make like atoms differ, it has 67% on O10 (mostly p), 6% on O14 (mostly p) and 5% on O13 (mostly p), and 4% on the half of the atoms that is furthest from the defect.", "bonds_and_near_distances_that_change_most_Å_from_0_to_-1": ["Hf2–O10 2.169 → 1.989", "Hf1–O10 2.237 → 2.063", "O8–Mg1 2.131 → 2.281", "Hf2–O15 2.190 → 2.313", "Hf2–O16 2.095 → 2.213", "O10–Mg1 2.157 → 2.060"], "columns": "atom | place at x = 0, in Å from the defect's middle | move to x = 1, in Å | moments at x = 0 and 1, in μB | Bader charges likewise", "nearest_atoms": ["Ta1 | -0.20 1.13 1.25 | 0.01 0.00 -0.01 | 0.00 0.00 | 3.09 3.08", "Mg1 | 0.20 -1.13 -1.25 | 0.08 0.11 -0.08 | 0.01 0.00 | 1.77 1.77", "O1 | 0.96 -0.20 0.62 | -0.01 -0.02 0.03 | 0.01 0.00 | -1.29 -1.30", "O2 | 1.42 2.27 1.56 | 0.01 0.00 -0.02 | 0.00 0.00 | -1.33 -1.33", "O3 | 1.97 -2.04 -1.02 | 0.00 -0.03 0.02 | 0.02 0.00 | -1.39 -1.39", "O4 | -0.80 2.60 -0.07 | 0.01 0.01 0.00 | 0.00 0.00 | -1.38 -1.38", "O5 | -1.72 0.11 2.22 | 0.00 0.00 0.00 | 0.00 0.00 | -1.38 -1.38", "O6 | 0.50 0.56 3.12 | 0.00 0.02 0.01 | 0.00 0.00 | -1.34 -1.34", "O7 | -0.47 -2.45 -2.77 | 0.02 0.01 -0.01 | 0.00 0.00 | -1.44 -1.43", "O8 | -0.90 -2.56 -0.11 | 0.01 0.00 -0.01 | 0.00 0.00 | -1.43 -1.42", "O9 | -1.35 0.18 -0.28 | 0.00 0.02 0.01 | 0.00 0.00 | -1.41 -1.41", "O10 | 1.42 0.47 -2.03 | -0.03 0.09 -0.03 | 0.81 0.00 | -0.84 -1.39", "O12 | -0.95 0.15 -3.04 | -0.05 -0.01 0.01 | 0.00 0.00 | -1.41 -1.41", "Hf1 | 0.60 1.21 -3.98 | 0.04 -0.05 0.08 | 0.01 0.00 | 2.76 2.76", "O13 | 1.91 3.05 -1.03 | 0.04 0.10 -0.02 | 0.04 0.00 | -1.35 -1.36", "O14 | 1.83 -0.30 -4.62 | 0.02 -0.01 -0.07 | 0.04 0.00 | -1.34 -1.36", "Hf2 | 3.21 1.67 -1.77 | -0.15 -0.07 -0.02 | 0.01 0.00 | 2.76 2.75", "O15 | 4.26 2.68 -0.14 | -0.01 -0.01 0.01 | 0.00 0.00 | -1.41 -1.41", "O16 | 4.70 2.76 -2.75 | -0.02 -0.01 -0.01 | 0.00 0.00 | -1.40 -1.42"]}, "curves_in_HSE06": {"columns": "x | Q in u½Å | the cell's energy in eV above its own minimum, of Mg_Hf–Ta_Hf(0) | of Mg_Hf–Ta_Hf(-1). Brackets mark a point that the curve leaves out, as one charge's electrons are changing their state there or before it, and a dash one that wasn't obtained.", "points": ["-1.61 | -5.06 | 2.605 | 6.763", "-1.18 | -3.72 | 1.402 | 4.855", "-0.78 | -2.45 | 0.602 | 3.308", "-0.38 | -1.20 | 0.145 | 2.067", "0.00 | 0.00 | 0.000 | 1.121", "0.25 | 0.79 | 0.061 | 0.647", "0.50 | 1.57 | 0.235 | 0.296", "0.75 | 2.36 | 0.488 | 0.076", "1.00 | 3.15 | (0.687) | 0.000", "1.34 | 4.22 | (0.878) | 0.154", "1.67 | 5.25 | (1.327) | 0.618", "1.99 | 6.26 | – | 1.420", "2.31 | 7.28 | – | 2.624"]}, "host_crystal": {"primitive_cell_Å": ["5.1136 0.0000 -0.0068", "0.0000 5.1816 0.0000", "-0.8647 0.0000 5.2237"], "supercell_matrix": [[-1, 2, -1], [1, 2, 1], [2, -1, -1]], "nearest_image_Å": 12.4, "means_over_directions_in_r²SCAN": {"optical_permittivity": 4.55, "static_permittivity": 17.6, "mean_longitudinal_optical_phonon_meV": 83}, "masses_of_one_band_and_valley_in_HSE06": {"electron": {"density_of_states": 1.6, "harmonic_mean": 1.3}, "hole": {"density_of_states": 3.1, "harmonic_mean": 2.7}}}, "notes_on_the_results": {"notes_with_values_in_HSE06_unless_they_name_another_method": ["Mg_Hf–Ta_Hf(0) is never the lowest charge (a negative U), by at least 0.28 eV: +1 and -1 are equal at 1.13 eV from the valence band's edge.", "This Mg_Hf–Ta_Hf(-1) lies 0.03 eV above the lowest that was found at that charge. The level between the two charges' lowest states is at 0.85 eV from the valence band's edge."]}, "run_times": ["HSE06 relaxation and search for lower electronic states in our DFT code, 3 runs (144 atoms): 29 to 41 s each on one H100.", "HSE06 in our DFT code: both charges' relaxations, the points of both curves, and the searches for lower electronic states (144 atoms): 241 s on one H100.", "HSE06 relaxation of the perfect supercell, and band edges in the primitive cell, in our DFT code (144 atoms): 19 s on one H200.", "HSE06 electron–phonon couplings with the band edges in our DFT code (144 atoms): 179 s on one H100.", "DD-r²SCAN in our DFT code: both charges' relaxations, the points of both curves, and the searches for lower electronic states (144 atoms): 325 s on one H100.", "DD-r²SCAN relaxation of the perfect supercell, and band edges in the primitive cell, in our DFT code (144 atoms): 17 s on one H200.", "HISS in our DFT code: both charges' relaxations, the points of both curves, and the searches for lower electronic states (144 atoms): 300 s on one H100.", "HISS relaxation of the perfect supercell, and band edges in the primitive cell, in our DFT code (144 atoms): 49 s on one H200.", "r²SCAN in our DFT code: both charges' relaxations, the points of both curves, and the searches for lower electronic states (144 atoms): 1,127 s on 32 vCPUs (Intel Xeon 6975P-C).", "r²SCAN relaxation of the perfect supercell, and band edges in the primitive cell, in our DFT code (144 atoms): 20 s on 32 vCPUs (AMD EPYC)."]}